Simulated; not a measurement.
{"what": "The least recoil energy that knocks OH off a surface, as in sputtering and in the ion step of plasma atomic layer etching", "surface": "chlorinated α-Al₂O₃(0001), with 5.1 terminal Cl and 5.1 bridging OH per nm²", "kick": "It's given to the group OH, led by its O, along the outward normal. All its atoms get the same velocity, whereas a real collision usually hits one. Of a recoil of the O alone, only 94% would be the motion of the group as a whole, so its threshold could be quite different.", "series": "Other records change the material, its ending, the modifier, its coverage, the kicked atoms or the angle.", "method": "Born–Oppenheimer molecular dynamics in plane-wave PAW DFT, with r²SCAN in VASP, a cutoff of 400 eV and no dipole correction. It has Γ alone, Gaussian smearing of 0.08 eV, whose free energy it follows, and the PAW files Al, Cl, H and O.", "search": "The kicked atoms are given one common velocity, and the rest start still, at 0 K. Velocity Verlet moves them on VASP's forces, with no thermostat and a time step that keeps each move under about 0.1 Å. As bonds stretch, the electrons are solved again from spin-polarised starts, and a lower state is taken. A trial near the threshold then goes back to about where that state became the lower. The energy that it still gains is added to the outward motion of the kicked atoms and their ligands. A trial ends once the leading atom has turned back, or has come clear, with whatever it carries, by 2.5 Å more than the covalent radii's sum and at least 4 Å, or by 0.8 Å less once it's over the whole slab and pulled by under 0.2 eV/Å. One that does neither in 1.6 ps or 700 steps, or that nears the slab's next image, counts as not leaving. One that is clear counts as leaving if it has energy to spare. That is its kinetic energy along the normal, less the binding that remains and the numerical drift of the total energy, of which a hot molecule, or one with atoms that weren't kicked, is charged only its rise's share. The binding comes from the slab and the fragment calculated apart, each neutral and as it stands. Kicks are tried until one that takes it off and one that doesn't lie within 6%. That assumes that a stronger kick never does less, which can fail where the atom runs into others or can take them with it. Where that seemed likely, a weaker kick was tried too.", "limits": "This is one site and one direction, and counts only the first flight. What leaves is taken to be neutral, and the electrons stay in their lowest state that was found. Their total spin is free to change, which a real flight may be too quick for, and would then cost more. There are no vibrations, which would spread the threshold, and no spin–orbit coupling, which would lower it for a heavy open-shell atom. It isn't the ion energy at which sputtering begins, since an ion passes on only part of its energy, and that has to be turned outwards.", "check_against_measurements": "Three thresholds in r²SCAN were checked against electron-beam damage. A threshold's largest part is the energy to free an atom, which was checked by 24 elements' cohesive energies, without zero-point or spin–orbit terms. In r²SCAN those are a mean of 0.36 eV (6%) off, and the differences between elements 0.51 eV (25%), of which 94% have the right sign. The three thresholds meet the marks that were set beforehand, and those differences miss theirs, of 20%. Neither check has a surface of this sort, so it's unchecked.", "slab": "Al₅₆Cl₁₄H₁₄O₈₄, over 137 Å². The slab was cut from the bulk crystal, with 4 Al–O₃–Al layers, of which the lowest is held. One HCl was split at each outer Al. Its back has the same ending, which is held too. Its lattice is r²SCAN+rVV10's, from our DFT code. Its free atoms were relaxed in r²SCAN in VASP, to a largest force of 0.03 eV/Å.", "threshold_in_r²SCAN": {"eV": 10.4, "between_eV": [10.1, 10.66], "found": "as the middle of those two kicks, to within 2.7%", "the_O_leaves_just_above_it_as": "OH", "ratio_to_the_frozen_removal_energy": 1.48}, "the_kicked_atoms": {"about": "In r²SCAN, before the kick. Bonds are judged by distance, up to 1.25 times the covalent radii's sum, but none is counted between a compound's cations, and only one for an H on a non-metal. Bader's charges scatter by about 0.1 e between like atoms.", "kicked_mass_Da": 17.0, "depth_of_the_O_under_the_highest_atom_Å": 2.63, "bonds_to_the_rest_Å": {"O–Al": [1.84, 1.93, 2.11]}, "bonds_within_the_group_Å": {"O–H": [0.98]}, "in_the_way": "Going straight, a kicked O would pass 1.80 Å from Cl 163. They're 3.19 Å apart at rest, and their covalent radii sum to 1.68.", "Bader_charges_e": {"the_kicked_O": -1.55, "the_whole_group": -0.87, "mean_of_the_atoms_that_hold_it": {"Al": 2.49}}, "the_slab's_gap_on_these_k_points_eV": 6.02}, "frozen_removal_energy": {"about": "The energy to take the kicked atoms far away with every atom frozen, theirs and the slab's, as single points on the r²SCAN structure. The slab and the free atoms are each neutral, and each the lowest that a few starting spins led to. The other methods start from r²SCAN's electronic states, and only rVV10 has long-range dispersion. Nothing relaxes, so it's more than a desorption energy.", "eV": {"r²SCAN": 7.0, "r²SCAN+rVV10": 7.14, "PBEsol": 7.1, "RPBE": 6.06, "HSE06": 6.76}, "the_methods": "agree that it costs energy", "spread_eV": 1.08, "spread_%_of_r²SCAN's": 15.4, "moments_in_r²SCAN_μB": {"free OH": 1, "the slab that is left": 1.0}}, "trials_in_r²SCAN": [{"kick_eV": 10.1, "outcome": "the O turned back", "after_fs": 69, "steps_calculated": 58, "highest_rise_of_the_group's_centre_Å": 2.45, "gained_by_changes_of_spin_state_eV": 0.01, "drift_of_the_total_energy_%_of_the_kick": 1.7}, {"kick_eV": 10.66, "outcome": "OH leaves", "after_fs": 99, "steps_calculated": 85, "highest_rise_of_the_group's_centre_Å": 4.67, "kinetic_energy_along_the_normal_eV": 0.87, "binding_that_remains_eV": 0.07, "spare_eV": 0.7, "gained_by_changes_of_spin_state_eV": 0.04, "drift_of_the_total_energy_%_of_the_kick": 1.6}, {"kick_eV": 12.62, "outcome": "OH leaves", "after_fs": 67, "steps_calculated": 63, "highest_rise_of_the_group's_centre_Å": 5.05, "kinetic_energy_along_the_normal_eV": 3.52, "binding_that_remains_eV": 0.05, "spare_eV": 3.35, "gained_by_changes_of_spin_state_eV": 0.02, "drift_of_the_total_energy_%_of_the_kick": 1.0}], "the_slowest_flight_that_left": {"about": "In r²SCAN, after the kick of 10.66 eV. The rise, the kinetic energy and the pull are along the normal, for the centre of mass of the kicked atoms with any ligands that hung on them, less any that have broken away. Their moment is that within the PAW spheres, which hold only part of it.", "columns": ["fs", "rise_Å", "kinetic_energy_eV", "the_cell's_potential_energy_eV", "pull_back_eV_per_Å", "moment_μB"], "rows": [[4.97, 0.54, 9.66, 1.02, 3.24, 0.0], [10.11, 1.05, 7.46, 3.11, 5.42, 0.0], [16.09, 1.54, 4.45, 5.63, 6.49, 0.0], [24.46, 2.03, 2.25, 6.75, 2.8, 0.35], [36.46, 2.55, 1.3, 7.07, 0.42, 0.71], [49.96, 3.05, 1.13, 8.1, 0.27, 0.76], [63.67, 3.53, 1.01, 8.37, 0.26, 0.77], [78.91, 4.03, 0.91, 8.19, 0.1, 0.77], [94.5, 4.52, 0.88, 8.36, 0.05, 0.73]], "hardest_pull_eV_per_Å": 6.51, "at_a_rise_of_Å": 1.45, "as_OH_comes_clear": {"angle_from_the_normal_deg": 14, "kinetic_energy_of_its_sideways_motion_eV": 0.05, "kinetic_energy_of_its_rotation_and_vibration_eV": 0.15, "kinetic_energy_of_the_slab_eV": 1.22, "largest_move_of_an_atom_of_the_slab_Å": 1.45}}, "tests_of_the_method": {"The frozen removal energy in r²SCAN on a shifted 2×2 mesh": {"eV": 7.0, "difference_eV": 0.0, "difference_%": 0.1}, "The frozen removal energy in r²SCAN with harder or semicore PAW files at 600 eV": {"eV": 6.96, "difference_eV": -0.04, "difference_%": -0.6}}, "structure": {"about": "In Å, with atoms counted from 0.", "cell": [[12.576, 0.0, 0.0], [-6.288, 10.891, 0.0], [0.0, 0.0, 26.0]], "symbols": ["Cl", "Cl", "Cl", "Cl", "Cl", "Cl", "Cl", "H", "H", "H", "H", "H", "H", "H", "Al", "Al", "Al", "Al", "Al", "Al", "Al", "O", "O", "O", "O", "O", "O", "O", "O", "O", "O", "O", "O", "O", "O", "O", "O", "O", "O", "O", "O", "O", "Al", "Al", "Al", "Al", "Al", "Al", "Al", "Al", "Al", "Al", "Al", "Al", "Al", "Al", "O", "O", "O", "O", "O", "O", "O", "O", "O", "O", "O", "O", "O", "O", "O", "O", "O", "O", "O", "O", "O", "Al", "Al", "Al", "Al", "Al", "Al", "Al", "Al", "Al", "Al", "Al", "Al", "Al", "Al", "O", "O", "O", "O", "O", "O", "O", "O", "O", "O", "O", "O", "O", "O", "O", "O", "O", "O", "O", "O", "O", "Al", "Al", "Al", "Al", "Al", "Al", "Al", "Al", "Al", "Al", "Al", "Al", "Al", "Al", "O", "O", "O", "O", "O", "O", "O", "O", "O", "O", "O", "O", "O", "O", "O", "O", "O", "O", "O", "O", "O", "Al", "Al", "Al", "Al", "Al", "Al", "Al", "H", "H", "H", "H", "H", "H", "H", "Cl", "Cl", "Cl", "Cl", "Cl", "Cl", "Cl"], "positions": [[7.958, 1.451, 2.0], [2.557, 7.667, 2.0], [7.07, 6.114, 2.0], [-1.926, 9.218, 2.0], [3.473, 2.996, 2.0], [-1.035, 4.543, 2.0], [6.163, 10.778, 2.001], [9.84, 2.75, 3.829], [4.453, 8.972, 3.831], [0.86, 5.86, 3.831], [-3.632, 7.416, 3.831], [-0.038, 10.528, 3.832], [1.761, 1.189, 3.833], [5.354, 4.301, 3.833], [3.446, 3.079, 4.087], [-1.046, 4.635, 4.087], [-1.944, 9.303, 4.087], [7.04, 6.192, 4.087], [2.547, 7.748, 4.087], [6.141, 10.86, 4.087], [7.937, 1.525, 4.087], [0.312, 5.756, 4.629], [3.905, 8.868, 4.629], [-0.585, 10.424, 4.63], [4.805, 4.2, 4.631], [9.296, 2.645, 4.631], [1.212, 1.088, 4.631], [-4.177, 7.312, 4.631], [5.598, 6.847, 4.8], [2.005, 3.735, 4.8], [10.987, 0.624, 4.8], [-3.385, 9.958, 4.801], [-2.487, 5.291, 4.801], [6.496, 2.179, 4.801], [1.106, 8.403, 4.801], [1.988, 10.87, 4.827], [2.886, 6.202, 4.827], [6.479, 9.314, 4.828], [7.378, 4.646, 4.828], [-1.605, 7.758, 4.828], [-0.706, 3.09, 4.828], [3.785, 1.535, 4.829], [4.44, 5.794, 5.639], [3.542, 10.462, 5.64], [0.847, 2.682, 5.64], [-0.051, 7.35, 5.64], [-4.543, 8.906, 5.64], [5.338, 1.126, 5.641], [8.931, 4.238, 5.641], [10.819, 2.076, 5.984], [5.428, 8.299, 5.984], [1.836, 5.188, 5.984], [0.937, 9.856, 5.985], [-2.656, 6.744, 5.984], [2.734, 0.52, 5.985], [6.327, 3.632, 5.985], [2.512, 9.414, 6.879], [-1.082, 6.302, 6.88], [-0.183, 1.634, 6.879], [4.308, 0.078, 6.88], [3.41, 4.746, 6.879], [7.901, 3.19, 6.88], [7.003, 7.858, 6.88], [1.356, 6.769, 6.911], [10.339, 3.658, 6.912], [2.254, 2.102, 6.912], [6.746, 0.546, 6.912], [4.949, 9.881, 6.911], [-3.136, 8.325, 6.912], [5.847, 5.214, 6.911], [0.627, 4.076, 6.923], [9.609, 0.964, 6.922], [-0.271, 8.744, 6.923], [4.22, 7.188, 6.922], [-4.763, 10.299, 6.923], [5.118, 2.52, 6.923], [8.711, 5.632, 6.923], [-0.911, 4.671, 7.737], [8.071, 1.559, 7.737], [2.681, 7.783, 7.737], [3.58, 3.115, 7.738], [-1.81, 9.338, 7.738], [12.562, 0.004, 7.737], [7.173, 6.227, 7.738], [0.915, 2.585, 8.243], [0.017, 7.253, 8.243], [3.61, 10.364, 8.242], [4.509, 5.697, 8.243], [9.0, 4.141, 8.243], [-4.474, 8.809, 8.243], [5.407, 1.029, 8.243], [-0.623, 3.18, 9.058], [-1.522, 7.847, 9.059], [2.97, 6.291, 9.058], [8.36, 0.068, 9.059], [3.868, 1.624, 9.059], [6.562, 9.403, 9.059], [7.461, 4.736, 9.059], [1.343, 8.267, 9.069], [2.241, 3.599, 9.069], [11.224, 0.488, 9.069], [6.733, 2.043, 9.069], [-2.25, 5.155, 9.069], [-3.149, 9.823, 9.069], [5.834, 6.711, 9.069], [0.188, 5.622, 9.102], [9.171, 2.51, 9.102], [-0.71, 10.289, 9.102], [3.781, 8.733, 9.102], [1.086, 0.954, 9.102], [8.272, 7.178, 9.102], [4.68, 4.066, 9.102], [10.744, 2.069, 10.002], [1.761, 5.18, 10.001], [0.863, 9.847, 10.002], [-2.73, 6.736, 10.002], [2.66, 0.512, 10.002], [5.354, 8.292, 10.002], [6.253, 3.624, 10.002], [-0.842, 4.576, 10.334], [8.14, 1.464, 10.335], [2.75, 7.688, 10.334], [-1.741, 9.244, 10.335], [3.649, 3.02, 10.335], [7.241, 6.132, 10.335], [-6.233, 10.8, 10.335], [0.709, 4.161, 11.155], [-0.19, 8.828, 11.155], [5.2, 2.605, 11.155], [9.692, 1.049, 11.155], [4.302, 7.273, 11.155], [-4.681, 10.384, 11.155], [8.793, 5.717, 11.155], [-2.9, 8.192, 11.181], [-2.001, 3.525, 11.181], [1.592, 6.636, 11.18], [6.981, 0.413, 11.181], [2.49, 1.968, 11.181], [6.083, 5.08, 11.181], [5.184, 9.748, 11.181], [2.384, 9.278, 11.353], [3.283, 4.611, 11.354], [7.774, 3.055, 11.354], [-0.31, 1.5, 11.354], [-1.208, 6.167, 11.354], [6.876, 7.723, 11.354], [-2.107, 10.834, 11.354], [9.132, 4.174, 11.899], [4.641, 5.73, 11.899], [-4.342, 8.842, 11.899], [3.742, 10.397, 11.899], [0.15, 7.286, 11.899], [1.048, 2.618, 11.899], [5.539, 1.062, 11.899], [11.719, 1.392, 12.156], [2.737, 4.503, 12.157], [-1.754, 6.059, 12.157], [1.84, 9.169, 12.157], [-2.652, 10.726, 12.157], [6.331, 7.614, 12.157], [7.228, 2.948, 12.156], [4.623, 5.807, 13.984], [5.517, 1.134, 13.984], [0.139, 7.366, 13.984], [1.036, 2.696, 13.984], [9.117, 4.251, 13.984], [-4.358, 8.92, 13.984], [3.719, 10.47, 13.984]], "held_atoms": [0, 1, 2, 3, 4, 5, 6, 7, 8, 9, 10, 11, 12, 13, 14, 15, 16, 17, 18, 19, 20, 21, 22, 23, 24, 25, 26, 27, 28, 29, 30, 31, 32, 33, 34, 35, 36, 37, 38, 39, 40, 41, 42, 43, 44, 45, 46, 47, 48], "kicked_atoms": [144, 156], "direction_of_the_kick": [0, 0, 1], "moves_of_over_0.2_Å_by_the_end_of_the_trial_at_10.66_eV": {"O 135": [0.01, -0.03, 0.24], "O 144": [-0.07, -0.89, 4.67], "Al 151": [0.32, 0.25, 0.52], "H 156": [0.75, -1.27, 4.67], "H 157": [0.1, -0.02, 0.26], "Cl 163": [1.08, 0.96, 0.13], "Cl 165": [-0.28, -0.18, 0.06]}}, "run_times": ["r²SCAN relaxation in VASP (168 atoms): 463 s on 32 vCPUs (AMD EPYC).", "single point in VASP (r²SCAN), 8 runs (166 to 168 atoms): 279 to 716 s each on 32 vCPUs (AMD EPYC, Intel Xeon).", "single points of a free atom or molecule in VASP, in several spin states (r²SCAN), 4 runs (2 atoms): 39 to 101 s each on 16 vCPUs (AMD EPYC, Intel Xeon).", "a leg of a r²SCAN trajectory in VASP, 7 runs (168 atoms): 1,589 to 4,669 s each on 32 vCPUs (AMD EPYC, Intel Xeon).", "single points in VASP (r²SCAN, r²SCAN+rVV10, PBEsol, RPBE), 2 runs (166 to 168 atoms): 203 to 404 s each on 32 vCPUs (AMD EPYC).", "single points of a free atom or molecule in VASP, in several spin states (r²SCAN, r²SCAN+rVV10, PBEsol, RPBE) (2 atoms): 84 s on 16 vCPUs (Intel Xeon).", "r²SCAN single point in VASP, with Bader's charges by critic2 (168 atoms): 152 s on 32 vCPUs (Intel Xeon).", "single points in VASP (r²SCAN, HSE06), 2 runs (166 to 168 atoms): 899 to 1,977 s each on 32 vCPUs (AMD EPYC, Intel Xeon).", "single points of a free atom or molecule in VASP, in several spin states (r²SCAN, HSE06) (2 atoms): 75 s on 16 vCPUs (AMD EPYC)."]}